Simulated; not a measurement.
{"formula": "BaCl2·2H2O", "space_group": "P2_1/c", "property": "Seebeck coefficient against doping and temperature", "of": {"carriers": "electrons"}, "method": {"name": "Boltzmann equation at a constant relaxation time, on HSE06's bands with spin–orbit coupling, as our own script fitted them to its levels and r²SCAN's", "program": "The DFT code and BoltzTraP2 26.3.1", "known_error": "In our only tests with gaps over 1 eV in r²SCAN, on three oxides and TiCoSb, whose gaps reach 2.2 eV, it fell short of all 14 measured coefficients, typically by a third. Our checks add no k-points between the lines that a note describes, so a value can occasionally be off by several times what they show, above all where many bands cross near an edge, as in a supercell."}, "notes": ["Each mass is that of one parabolic band with as many electrons and the same conductivity or Seebeck coefficient.", "The values without an axis are for grains of all orientations side by side. In so low a symmetry the axes are the conductivity's principal ones, which are found anew at each doping and temperature.", "While one sign of carrier conducts, the coefficient depends on how the relaxation time changes with energy, and not on its length. The second set of values has scattering in proportion to the density of states, which in doped crystals missed measurements by more, nearly always falling short, and sometimes had the wrong sign.", "The highest power factor is sought among the dopings of 10¹⁷ to 10²¹ per cm³ that give the coefficient the carriers' own sign, and leave the Fermi level within 0.5 eV of the gap.", "Doping only moves the Fermi level in the static crystal's bands, which is crude at 10²¹ per cm³. Phonon drag and polarons are left out, and whether the crystal can be so doped or so heated isn't calculated.", "The remaining notes are on the crystal's structure and ground state.", "The gap in r²SCAN is typically 20 to 30% too narrow, by our tests."], "caution": "Some of these results are doubtful; see the notes after them.", "structure": {"cell": {"a": 6.718, "b": 10.926, "c": 9.68, "beta": 132.79}, "sites": [["Ba", "4e", 0.104, 0.2144, 0.1472], ["O", "4e", 0.3059, 0.1486, 0.5103], ["O", "4e", 0.4409, 0.6411, 0.5616], ["H", "4e", 0.2394, 0.0656, 0.4923], ["H", "4e", 0.4366, 0.6252, 0.4599], ["H", "4e", 0.4823, 0.562, 0.6237], ["H", "4e", 0.5034, 0.1378, 0.6024], ["Cl", "4e", 0.0743, 0.5812, 0.7099], ["Cl", "4e", 0.3392, 0.6036, 0.2001]], "relaxed_in": "r²SCAN", "starting_structure": "a measured one from the Crystallography Open Database"}, "values": {"net_doping_per_cm3": [1e+18, 1e+19, 1e+20, 1e+21], "seebeck_coefficient_microvolt_per_K": {"300 K": [-377, -189, -56, null], "600 K": [-467, -272, -105, null], "900 K": [-520, -324, -144, null]}, "seebeck_coefficient_with_scattering_by_density_of_states_microvolt_per_K": {"300 K": [-332, -150, -34, null], "600 K": [-420, -227, -69, null], "900 K": [-470, -275, -101, null]}, "seebeck_coefficient_by_axis_microvolt_per_K": {"best conducting": {"300 K": [-377, -189, -56, null], "600 K": [-467, -272, -105, null], "900 K": [-520, -324, -144, null]}, "second": {"300 K": [-377, -189, -56, null], "600 K": [-467, -272, -105, null], "900 K": [-520, -324, -144, null]}, "third": {"300 K": [-377, -189, -56, null], "600 K": [-467, -272, -105, null], "900 K": [-520, -324, -144, null]}}, "conductivity_over_relaxation_time_1e18_per_ohm_m_s": {"300 K": [0.068, 0.68, 6.5, null], "600 K": [0.067, 0.66, 6.3, null], "900 K": [0.065, 0.64, 6.2, null]}, "conductivity_over_relaxation_time_by_axis_1e18_per_ohm_m_s": {"best conducting": {"300 K": [0.07, 0.69, 6.6, null], "600 K": [0.068, 0.67, 6.4, null], "900 K": [0.065, 0.65, 6.3, null]}, "second": {"300 K": [0.068, 0.68, 6.5, null], "600 K": [0.067, 0.66, 6.4, null], "900 K": [0.065, 0.64, 6.2, null]}, "third": {"300 K": [0.067, 0.67, 6.4, null], "600 K": [0.066, 0.65, 6.3, null], "900 K": [0.064, 0.63, 6.1, null]}}, "fermi_level_above_the_conduction_band_bottom_eV": {"300 K": [-0.05, 0.02, 0.18, null], "600 K": [-0.15, -0.02, 0.17, null], "900 K": [-0.28, -0.09, 0.15, null]}, "conductivity_mass_in_electron_masses": {"300 K": [0.41, 0.41, 0.44, null], "600 K": [0.42, 0.42, 0.44, null], "900 K": [0.44, 0.44, 0.46, null]}, "seebeck_mass_in_electron_masses": {"300 K": [0.4, 0.41, 0.41, null], "600 K": [0.41, 0.41, 0.41, null], "900 K": [0.41, 0.41, 0.41, null]}, "highest_power_factor_over_relaxation_time_1e10_W_per_m_K2_s": {"300 K": 2.7, "600 K": 7.2, "900 K": 13}, "doping_at_that_power_factor_per_cm3": {"300 K": 2e+19, "600 K": 6e+19, "900 K": 1e+20}, "seebeck_coefficient_at_that_power_factor_microvolt_per_K": {"300 K": -130, "600 K": -136, "900 K": -136}, "gap_of_these_bands_eV": 6.81}, "ground_state": {"method": "r²SCAN", "program": "dft", "energy_above_hull_meV_per_atom": 0, "magnetic_order": "none"}, "notes_on_the_results": {"notes": ["The bands are r²SCAN's, corrected by a fit to HSE06's own levels at 36 k-points. Near the edges the fit misses a point that is left out of it by about 1 meV, on average.", "The bands have a gap of 6.81 eV, against a gap of 6.08 eV in r²SCAN with spin–orbit coupling.", "Within 0.3 eV of their bottom, the conduction bands have minima at Γ (one valley).", "The sums count the calculated bands' states within 1.2 eV of the band edges, with BoltzTraP2's limit on the Fermi function's argument (fd._FD_XMAX) set to 60. For the second set, our script finds the mean squared velocity at each energy in bins of 0.005 meV, on up to eight randomly shifted k-meshes.", "BoltzTraP2 interpolated the bands from 540 k-points that symmetry leaves distinct, and misses further points near the edges by about 1 meV. The crystal's lattice planes lie up to 10.9 Å apart, so each k-point near a band edge was put on a line of 16 across the zone, at right angles to those planes. As a check, the sums were repeated with lines of half as many, and with a Fourier series that is smoother from one line to the next, each time with other random shifts. That changes the given tables of Seebeck coefficients and conductivities by 2% or less, with a coefficient's size taken as at least 86 μV/K and at most 500.", "A null Seebeck coefficient at one doping is where the Fermi level would lie over 0.5 eV beyond the gap, which wasn't calculated."]}, "run_times": {"this_property": ["r²SCAN+SOC single point with band energies, 4 runs (36 atoms, 24 k-points): from 17 s (bands at 6 k-points) to 1.9 min (bands at 41 k-points) on 16 vCPUs, summing to 3.9 min.", "Gaussian-process model of a hybrid's correction to the bands, 3 runs: 1 to 2 s each on 4 vCPUs (Intel Xeon), summing to 4 s.", "HSE06+SOC single point with band energies, 3 runs (36 atoms, 8 k-points, light settings): from 77 s to 88 s (both of those: bands at 9 k-points) on 32 vCPUs (AMD EPYC), summing to 4.2 min.", "r²SCAN+SOC single point with band energies, 5 runs (36 atoms, 24 k-points): from 78 s to 8.2 min (both of those: bands at 87 k-points) on 16 vCPUs (Intel Xeon), summing to 17 min.", "BoltzTraP2, band interpolation and Boltzmann transport, 3 runs (36 atoms, 27 bands): from 23 s (288 irreducible k-points) to 30 s (540 irreducible k-points) on 4 vCPUs (Intel Xeon), summing to 79 s.", "BoltzTraP2, band interpolation and search for valleys (36 atoms, 27 bands, 112 irreducible k-points): 3 s on 4 vCPUs (Intel Xeon).", "Together these used 7.9 vCPU-hours."]}}